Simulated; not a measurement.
{"material": "amorphous Dy₀.₉Hf₀.₁O₁.₅₅ on GaP", "family": "amorphous insulators on silicon, germanium and other cubic channels", "design": {"channel": "GaP", "host": "Dy", "guest": "Hf", "share": 0.1, "nitrogen": 0}, "what": "one cell of amorphous Dy₀.₉Hf₀.₁O₁.₅₅", "formula": "Dy34Hf4O59", "method": "Quenched from the melt with the learned potential PET-MAD, which also gave the vibrations, and relaxed with its cell in r²SCAN (our DFT code). The gap with vibrations is from one snapshot, so its difference from the gap at rest is noisy. A gap is at Γ. It passes over one filled level for every 20 anions, and up to as many empty ones that are spread over fewer than ten atoms. The optical permittivity is from r²SCAN in VASP.", "check_against_measurements": {"summary": "This method failed its check, against internal photoemission from one group on 12 channels and photoemission from seven groups on silicon. Between channels, a change in the insulator's conduction edge over the channel's valence edge was 0.68 eV off (root mean square), where 0.5 was allowed and predicting no change gives 0.70. A change of insulator was 0.69 eV off for electrons, against 0.64, and 0.87 for holes, against 0.92. Without silica, both were about twice as far off as predicting no change. Against internal photoemission, the conduction edges of insulators other than silica lay 0.5 eV too low on silicon, on average, and 0.5 eV too high on germanium. Barriers for holes were 0.7 eV too high on average, and Al₂O₃'s and HfO₂'s on silicon 0.9 to 2.3 eV too high. Nine of the alloy channels weren't compared, SiGe among them. The channel's gap, which the barrier for electrons subtracts, is unchecked, as are the density, the permittivity and the bonds.", "properties": {}}, "known_limit": "Where our DFT code holds a lanthanide's 4f shell in the core, it uses pslibrary's PAW files with an added f projector. That projector was set by agreement with VASP, so a repeat in VASP isn't wholly independent.", "caveats": ["The learned potential treated Dy as Y. DFT has Dy with its 4f shell in the core, so the edges leave out any 4f levels.", "By our own rule, a cell is partly crystallised if its cations' strongest Bragg peak is over half a perfect crystal's. Glassy ones have 0.15 to 0.4 of it, and some lie between.", "The hybrid's gaps of these glasses can miss those of real films by about 2 eV either way. Silica's is 9.9 eV against a measured 8.9 (Afanas'ev and Stesmans, 2000)."], "quench_ps": 13.8, "partly_crystallised": false, "density_g_cm3": 8.465, "optical_permittivity_zz": 3.902, "gap_ev": {"r2scan": 4.163, "hse06": 5.169, "dielectric_dependent_pbe0": 5.961, "dielectric_dependent_pbe0_with_vibrations": 5.727}, "cations": {"Dy": {"anions_around": 6.412, "median_bond_angstrom": 2.288}, "Hf": {"anions_around": 6.0, "median_bond_angstrom": 2.107}}, "largest_force_left_ev_angstrom": 0.024, "structure_from_learned_potential": {"lattice_angstrom": [[11.267, 0.0, 0.0], [0.0, 11.267, 0.0], [0.0, 0.0, 11.267]], "sites_fractional": [["O", 0.1364, 0.982, 0.7229], ["Dy", 0.2318, 0.6014, 0.0477], ["O", 0.9095, 0.5086, 0.9024], ["O", 0.0226, 0.2129, 0.8538], ["Dy", 0.9361, 0.6416, 0.0496], ["Dy", 0.4373, 0.765, 0.4114], ["O", 0.0242, 0.5652, 0.3956], ["Dy", 0.1609, 0.3803, 0.2515], ["O", 0.7671, 0.8164, 0.2704], ["O", 0.5724, 0.3948, 0.3713], ["Dy", 0.9552, 0.3889, 0.4961], ["O", 0.6594, 0.355, 0.1258], ["O", 0.3091, 0.2891, 0.6911], ["O", 0.4541, 0.0628, 0.7139], ["O", 0.5265, 0.322, 0.578], ["Dy", 0.5149, 0.4521, 0.0079], ["Dy", 0.8884, 0.1861, 0.2569], ["Dy", 0.6978, 0.1938, 0.0234], ["O", 0.2656, 0.7912, 0.494], ["Dy", 0.1454, 0.181, 0.6943], ["O", 0.6131, 0.8557, 0.7761], ["O", 0.8635, 0.697, 0.7539], ["Hf", 0.7002, 0.4572, 0.2595], ["Dy", 0.6531, 0.9699, 0.3286], ["O", 0.7144, 0.3195, 0.864], ["O", 0.4495, 0.0429, 0.0762], ["O", 0.7441, 0.5904, 0.4332], ["O", 0.4388, 0.5896, 0.4801], ["O", 0.5061, 0.8144, 0.0062], ["Dy", 0.756, 0.7485, 0.5988], ["Hf", 0.0499, 0.1128, 0.0118], ["O", 0.2354, 0.6212, 0.6917], ["Dy", 0.646, 0.7232, 0.1197], ["O", 0.9042, 0.7886, 0.4809], ["O", 0.8038, 0.0788, 0.4148], ["O", 0.0698, 0.5045, 0.122], ["O", 0.2454, 0.1055, 0.5256], ["O", 0.8083, 0.937, 0.6598], ["O", 0.6902, 0.0513, 0.8922], ["Dy", 0.4129, 0.4918, 0.3004], ["Dy", 0.2068, 0.5804, 0.5065], ["Dy", 0.5937, 0.5007, 0.5485], ["Dy", 0.1616, 0.802, 0.3068], ["O", 0.6363, 0.6025, 0.9515], ["O", 0.8088, 0.5853, 0.1926], ["O", 0.8086, 0.34, 0.3503], ["Dy", 0.6782, 0.2404, 0.4753], ["O", 0.8957, 0.2276, 0.0609], ["Dy", 0.1735, 0.8775, 0.902], ["Dy", 0.375, 0.2446, 0.4855], ["O", 0.2166, 0.0569, 0.9826], ["O", 0.7947, 0.3937, 0.624], ["O", 0.0737, 0.464, 0.6217], ["O", 0.072, 0.946, 0.4026], ["O", 0.311, 0.2214, 0.2806], ["O", 0.2706, 0.4143, 0.42], ["O", 0.2923, 0.6506, 0.2855], ["Dy", 0.5002, 0.9794, 0.8887], ["Dy", 0.7366, 0.5157, 0.8097], ["O", 0.4812, 0.2569, 0.9596], ["O", 0.9735, 0.9593, 0.9576], ["O", 0.9948, 0.7552, 0.2109], ["Dy", 0.8412, 0.2359, 0.7413], ["O", 0.1417, 0.2586, 0.0911], ["O", 0.5117, 0.4527, 0.7912], ["Hf", 0.3927, 0.8899, 0.1366], ["O", 0.2951, 0.94, 0.2798], ["Dy", 0.2931, 0.9345, 0.6324], ["Dy", 0.0441, 0.5951, 0.7695], ["O", 0.0472, 0.2612, 0.3509], ["Hf", 0.8823, 0.6774, 0.347], ["O", 0.3487, 0.8548, 0.8088], ["O", 0.3372, 0.4266, 0.1288], ["O", 0.6893, 0.1684, 0.6551], ["Dy", 0.8036, 0.887, 0.8502], ["O", 0.0861, 0.7032, 0.932], ["Dy", 0.1729, 0.0918, 0.3358], ["O", 0.0246, 0.0552, 0.185], ["Dy", 0.5308, 0.2598, 0.7616], ["O", 0.9751, 0.1924, 0.5974], ["O", 0.8054, 0.7899, 0.0218], ["O", 0.5218, 0.834, 0.2464], ["O", 0.5596, 0.5643, 0.1937], ["Dy", 0.3351, 0.206, 0.0822], ["Dy", 0.6142, 0.9964, 0.6262], ["Dy", 0.5011, 0.699, 0.8314], ["Dy", 0.0214, 0.3747, 0.9802], ["O", 0.5476, 0.1026, 0.443], ["Dy", 0.9395, 0.9918, 0.5282], ["O", 0.1588, 0.4684, 0.8869], ["O", 0.3789, 0.5812, 0.9323], ["O", 0.5954, 0.8509, 0.4956], ["O", 0.7467, 0.0601, 0.1753], ["Dy", 0.3104, 0.4664, 0.774], ["O", 0.6295, 0.6278, 0.685], ["Dy", 0.8888, 0.913, 0.1495], ["O", 0.2496, 0.8016, 0.0779]]}, "structure_after_r2scan": {"lattice_angstrom": [[11.181, 0.554, -0.21], [0.554, 11.328, 0.023], [-0.21, 0.023, 11.156]], "sites_fractional": [["O", 0.083, 0.9399, 0.7018], ["Dy", 0.2309, 0.5962, 0.0546], ["O", 0.9096, 0.4979, 0.9105], ["O", 0.0408, 0.1958, 0.8609], ["Dy", 0.9308, 0.6355, 0.0459], ["Dy", 0.4599, 0.7604, 0.3857], ["O", 0.0317, 0.5366, 0.3962], ["Dy", 0.151, 0.3946, 0.2777], ["O", 0.7652, 0.8215, 0.267], ["O", 0.5861, 0.4038, 0.3855], ["Dy", 0.9357, 0.3961, 0.4949], ["O", 0.6552, 0.3802, 0.1345], ["O", 0.2964, 0.3062, 0.6801], ["O", 0.4754, 0.0959, 0.732], ["O", 0.5262, 0.3174, 0.5837], ["Dy", 0.5181, 0.46, 0.9944], ["Dy", 0.8962, 0.1724, 0.2729], ["Dy", 0.7148, 0.213, 0.0306], ["O", 0.2752, 0.7827, 0.4572], ["Dy", 0.1376, 0.2146, 0.6865], ["O", 0.6116, 0.8728, 0.7865], ["O", 0.8538, 0.6796, 0.7525], ["Hf", 0.7032, 0.4743, 0.2751], ["Dy", 0.6418, 0.9833, 0.3173], ["O", 0.7281, 0.3288, 0.8682], ["O", 0.4544, 0.0614, 0.0885], ["O", 0.7725, 0.5824, 0.4338], ["O", 0.4298, 0.5923, 0.474], ["O", 0.49, 0.8338, 0.9921], ["Dy", 0.756, 0.739, 0.585], ["Hf", 0.0642, 0.0939, 0.0225], ["O", 0.1923, 0.5988, 0.6698], ["Dy", 0.6399, 0.7332, 0.1192], ["O", 0.9205, 0.7765, 0.479], ["O", 0.8012, 0.0719, 0.4112], ["O", 0.0723, 0.4965, 0.1202], ["O", 0.2463, 0.1069, 0.5374], ["O", 0.7963, 0.9162, 0.6483], ["O", 0.7051, 0.0576, 0.9112], ["Dy", 0.4167, 0.4829, 0.3032], ["Dy", 0.22, 0.5999, 0.4803], ["Dy", 0.5782, 0.4946, 0.5708], ["Dy", 0.1641, 0.8174, 0.2795], ["O", 0.6309, 0.6087, 0.9572], ["O", 0.8061, 0.5891, 0.1902], ["O", 0.8103, 0.3331, 0.3527], ["Dy", 0.6866, 0.2388, 0.4822], ["O", 0.913, 0.2202, 0.0734], ["Dy", 0.1625, 0.8552, 0.8787], ["Dy", 0.3763, 0.2412, 0.5028], ["O", 0.2281, 0.0086, 0.9883], ["O", 0.7687, 0.394, 0.615], ["O", 0.0173, 0.3899, 0.6792], ["O", 0.095, 0.9543, 0.4284], ["O", 0.318, 0.2334, 0.2967], ["O", 0.2818, 0.4193, 0.4298], ["O", 0.2544, 0.6213, 0.2707], ["Dy", 0.5226, 0.0112, 0.9033], ["Dy", 0.7332, 0.5271, 0.8137], ["O", 0.5027, 0.2642, 0.961], ["O", 0.9757, 0.9554, 0.9604], ["O", 0.9941, 0.7499, 0.208], ["Dy", 0.8606, 0.2526, 0.7379], ["O", 0.1598, 0.2335, 0.101], ["O", 0.5194, 0.4621, 0.7781], ["Hf", 0.3695, 0.9135, 0.1108], ["O", 0.2968, 0.9477, 0.2715], ["Dy", 0.2375, 0.9181, 0.5938], ["Dy", 0.0309, 0.5724, 0.7706], ["O", 0.0505, 0.2655, 0.3567], ["Hf", 0.8924, 0.6774, 0.3402], ["O", 0.3235, 0.8381, 0.764], ["O", 0.3622, 0.431, 0.1194], ["O", 0.7128, 0.1589, 0.6643], ["Dy", 0.8074, 0.8895, 0.843], ["O", 0.0772, 0.6906, 0.9265], ["Dy", 0.1826, 0.0992, 0.3417], ["O", 0.0368, 0.029, 0.1961], ["Dy", 0.5616, 0.2611, 0.7672], ["O", 0.9644, 0.1819, 0.583], ["O", 0.7964, 0.7945, 0.0162], ["O", 0.5165, 0.8555, 0.2275], ["O", 0.5543, 0.605, 0.2433], ["Dy", 0.3557, 0.2328, 0.1031], ["Dy", 0.6076, 0.0008, 0.6218], ["Dy", 0.4899, 0.7254, 0.8241], ["Dy", 0.0402, 0.3607, 0.9833], ["O", 0.549, 0.1108, 0.4486], ["Dy", 0.9405, 0.9818, 0.5439], ["O", 0.1732, 0.4522, 0.8928], ["O", 0.372, 0.597, 0.9225], ["O", 0.5938, 0.8526, 0.4839], ["O", 0.7483, 0.0721, 0.1772], ["Dy", 0.3123, 0.4728, 0.7696], ["O", 0.6206, 0.6447, 0.6802], ["Dy", 0.8796, 0.9148, 0.1399], ["O", 0.2446, 0.7922, 0.0868]]}, "run_times": ["r²SCAN and HSE06 on the channel's crystal in our DFT code (8 atoms): 15 s on 16 vCPUs (AMD EPYC).", "melt, quench and vibrations of the glass with PET-MAD, 6 runs (97 atoms): 1,335 to 1,439 s each on 4 vCPUs (AMD EPYC).", "r²SCAN relaxation of the glass in our DFT code, 6 runs (97 atoms): 155 to 1,156 s each on 16 vCPUs (AMD EPYC, Intel Xeon).", "levels of the glass in our DFT code, once with HSE06 and twice with dielectric-dependent PBE0, 6 runs (97 atoms): 269 to 826 s each on 16 vCPUs (AMD EPYC, Intel Xeon).", "melt and quench of the insulator on the channel with PET-MAD, 10 runs (212 atoms): 507 to 1,205 s each on 16 vCPUs (AMD EPYC, Intel Xeon).", "r²SCAN relaxation of the stack in our DFT code, 10 runs (212 atoms): 209 to 507 s each on 16 vCPUs (AMD EPYC, Intel Xeon)."]}